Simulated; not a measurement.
{"formula": "Au2Se", "space_group": "P4/nmm", "property": "Mössbauer parameters", "of": {"nucleus": "197Au"}, "method": {"name": "r²SCAN+rVV10", "program": "dft", "known_error": "Those of linear gold(I) were 11 to 38% too small, and those of square-planar gold(III) up to 1.9 mm/s off, most of all where the measured one is near zero."}, "notes": ["Spin–orbit coupling is left out, which can move the gradients at and beside Au. In our tests it moved some heavy elements' by next to nothing, and Bi's in Bi₂Se₃ by over half.", "Where the asymmetry is near 1, the signs and Vzz's axis say little."], "caution": "The crystal's structure or ground state is in some doubt; see the notes after the results.", "structure": {"origin_choice": 2, "cell": {"a": 5.706, "c": 4.421}, "sites": [["Au", "4d", 0, 0, 0], ["Se", "2c", 0.25, 0.25, 0.343]], "relaxed_in": "r²SCAN+rVV10", "starting_structure": "a calculated one from the Open Quantum Materials Database"}, "values": {"sites": {"Au": {"isomer_shift_mm_per_s": null, "quadrupole_splitting_mm_per_s": -3.2, "Vzz_1e21_V_per_m2": -27.1, "asymmetry": 0.84, "Vzz_axis": "towards a neighbouring Se"}}}, "ground_state": {"method": "r²SCAN+rVV10", "program": "dft", "energy_above_hull_meV_per_atom": 106, "magnetic_order": "none"}, "notes_on_the_results": {"notes": ["The parameters are for atoms at rest. Velocities are for the γ ray of 77.3 keV. The splitting has the sign of eQVzz, for the ground level's tabulated quadrupole moment Q of +547 mb (Stone, IAEA, INDC(NDS)-0833, 2021).", "At Au the isomer shift comes out as +0.24 mm/s.", "By Löwdin's projections in the DFT code, Au's d orbitals hold 9.74 electrons, and dxy + dx²−y² − (dxz + dyz)/2 − dz² is +0.15, with z along the axis of Vzz. These counts move charge from anions to cations, so they compare only between sites with like neighbours, and to about 0.03 electron. A positive imbalance makes Vzz more positive, but uneven p orbitals, which aren't counted, often outweigh it.", "The isomer shift is against a source in Pt, from the density at the nucleus by a straight line that is fitted to the measured shifts of 12 sites. It misses those by nearly a fifth of their range, so the shift isn't given as a value.", "The remaining notes are on the crystal's structure and ground state.", "The crystal's relaxation began in space group P2_1/m with 6 atoms in the primitive cell, and ended within 0.03 Å of the higher symmetry of space group P4/nmm.", "The ground state's bands, in r²SCAN+rVV10, touch or overlap only slightly, and that functional can close a real gap."]}, "run_times": {"this_property": ["r²SCAN+rVV10 single point with electric field gradients (6 atoms, 2,600 k-points): 36 s on 16 vCPUs (Intel Xeon).", "r²SCAN+rVV10 single point with electric field gradients on a coarser k-mesh as a check (6 atoms, 1,296 k-points): 2.6 min on 4 vCPUs (Intel Xeon).", "r²SCAN+rVV10 single point (6 atoms, 576 k-points): 12 s on 16 vCPUs (AMD EPYC).", "Together these used 23 vCPU-minutes."]}}